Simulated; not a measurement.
{"material": "MoIr on ZnO(0001)", "family": "contacts to zinc oxide and gallium oxide", "design": {"semiconductor": "ZnO", "face": "(0001)", "contact": "MoIr"}, "name": "MoIr on ZnO(0001)", "semiconductor": "ZnO", "semiconductor_face": "(0001)", "contact": "MoIr", "contact_structure": "relaxed from COD 1523679", "contact_space_group": "Pmma", "spin": "none, so any magnetic order is left out", "terminating_element": null, "segregated_element": null, "method": "Periodic cells of alternating semiconductor and contact, each with two interfaces and its own orientation of the contact, which takes the strain. The learned potential PET-MAD chose each cell's endings and arrangement. Our DFT code then relaxed all but the semiconductor's middle in r²SCAN (PAW, 480 eV). A barrier joins r²SCAN's Fermi level to the bulk's HSE06 band edges through the electrostatic potential in that middle, with spin–orbit coupling in the valence edge. It is the named face's, and the interface energy is the mean of that face's and the opposite one's. The interface energy is against the bulk semiconductor and the strained contact, whose strain energy is the learned potential's, at the chemical potentials given, which are in the middle of any range that is left free, and against the pure element for any added atoms. That with no reservoir has each cell at the potentials that favour it least, of those that the two crystals allow. A relaxation has settled once its forces are under 0.12 eV/Å and the next step promises under 0.03 eV, or once they are under 0.35 eV/Å and two steps have gained under 0.03 eV.", "check_against_measurements": {"summary": "This method failed its comparison with measurements on such contacts. Against published electron barriers of 28 contacts on ZnO and β-Ga₂O₃, it was 0.57 eV off (root mean square), and 0.28 eV too low on average. The difference between two contacts was 0.75 eV off, which is worse than the 0.25 eV of predicting none, as it makes barriers vary with the metal far more than measured ones do. Compounds and interface energies are unchecked. That comparison came before the search was made to favour stoichiometric faces, and a rerun of most of its cases was still worse than predicting none. The calculated gaps of ZnO and β-Ga₂O₃ are only 2.50 and 4.19 eV, against a measured 3.35 (as quoted in Allen's thesis, University of Canterbury, 2008) and 4.88 (as quoted by Mock et al., Physical Review B 96, 245205, 2017), so hole barriers are probably too low. So these values are this method's, and aren't known to be a real contact's.", "properties": {}}, "notes": ["on this polar face the barrier is rough, as the potential's slope in the semiconductor's middle is followed in a straight line to the face", "every interface is clean and at 0 K; the search lets the outer 3 to 4 Å of each crystal mix, which for a reactive metal can take up most or all of the contact, as that may be only 11 Å thick", "the search is short and can miss the lowest arrangement, and the barriers have no image lowering or band bending", "the k-mesh is shifted to leave out the zone's centre, so states at a band's very edge aren't sampled; a negative barrier means that the Fermi level lies in the band, and its size is rough", "VASP supplied the band edges' small steps from the k-mesh to the true extrema, and the spin–orbit shift", "in choosing the cells, any more or less O than a stoichiometric face has was priced at whichever end of the semiconductor's range of chemical potentials favours it least", "the search could add or remove outer atoms, so the element that meets the contact needn't be the one that usually ends this face"], "electron_barrier_eV": 0.64, "hole_barrier_eV": 1.86, "hse06_band_gap_eV": 2.5, "interface_energy_J_per_m2": 2.11, "interface_energy_with_no_reservoir_J_per_m2": 2.15, "values_are": "means over the cells", "cells_without_a_result": 0, "barrier_standard_error_eV": 0.21, "barrier_standard_error_is": "from these cells' scatter", "chemical_potentials_against_the_elements_eV": {"Zn": -1.64, "O": -1.64, "Mo": -0.34, "Ir": -0.34}, "cells": [{"contact_face": "(101)", "contact_strains_percent": [1.7, -1.1], "area_angstrom2": 36.3, "formula": "Ir16Mo15O36Zn36", "electron_barrier_eV": 0.43, "hole_barrier_eV": 2.07, "interface_energy_J_per_m2": 2.12, "rough_electron_barrier_at_the_opposite_face_eV": 0.22, "k_mesh": [6, 4, 1], "largest_force_eV_per_angstrom": 0.041, "relaxation_settled": true, "thickest_mixed_layer_angstrom": 0.0, "contact_atoms": 31, "contact_atoms_over_3.6_angstrom_from_the_semiconductors": 18, "structure_from_the_learned_potential": {"lattice_angstrom": [[0.0, 5.61, 0.0], [-6.478, 0.0, 0.0], [-1.249, -1.225, 36.855]], "species": ["Mo", "Mo", "Ir", "Ir", "Ir", "Ir", "Mo", "Mo", "Zn", "Mo", "O", "O", "O", "O", "Zn", "Zn", "Zn", "O", "O", "O", "O", "Zn", "Zn", "Zn", "Zn", "O", "O", "O", "O", "Zn", "Zn", "Zn", "Zn", "O", "O", "O", "O", "Zn", "Zn", "Zn", "Zn", "O", "O", "O", "O", "Zn", "Zn", "Zn", "Zn", "O", "O", "O", "O", "Zn", "Zn", "Zn", "Zn", "O", "O", "O", "O", "Zn", "Zn", "Zn", "Zn", "O", "O", "O", "O", "Zn", "Zn", "Zn", "Zn", "O", "O", "O", "Zn", "O", "Zn", "Zn", "Zn", "Ir", "Ir", "Ir", "Ir", "Mo", "Mo", "Mo", "Mo", "Ir", "Ir", "Ir", "Ir", "Mo", "Mo", "Mo", "Mo", "Ir", "Ir", "Ir", "Ir", "Mo", "Mo"], "cartesian_positions_angstrom": [[-4.773, 3.02, -15.66], [-4.755, 0.263, -15.535], [-2.781, 4.474, -14.377], [-2.795, 1.648, -14.37], [-0.039, 1.653, -14.011], [-0.017, 4.476, -13.998], [-4.596, 3.144, -12.993], [-4.539, 0.252, -12.709], [-1.623, 3.053, -12.547], [-1.494, 0.236, -12.484], [-4.798, 2.06, -11.316], [-3.06, 0.065, -11.165], [-0.401, 0.119, -10.918], [-1.645, 2.829, -10.624], [-6.426, 1.882, -10.128], [-3.247, 1.779, -10.081], [-1.753, 4.623, -9.914], [-6.455, 1.878, -8.211], [-3.241, 1.855, -8.182], [-4.854, 4.674, -8.133], [-1.642, 4.69, -8.045], [-6.413, 5.596, -7.535], [-4.853, 2.866, -7.529], [-1.607, 2.769, -7.497], [-3.326, 5.594, -7.468], [-3.24, 0.008, -5.506], [-4.858, 2.798, -5.55], [-0.004, 0.008, -5.548], [-1.616, 2.801, -5.547], [-4.869, 4.671, -4.905], [0.007, 1.864, -4.9], [-1.614, 4.679, -4.909], [-3.242, 1.877, -4.895], [-4.858, 4.675, -2.929], [0.0, 1.87, -2.929], [-1.619, 4.675, -2.929], [-3.239, 1.87, -2.929], [-3.239, 0.0, -2.296], [-4.858, 2.805, -2.296], [0.0, 0.0, -2.296], [-1.619, 2.805, -2.296], [-3.239, 0.0, -0.316], [-4.858, 2.805, -0.316], [0.0, 0.0, -0.316], [-1.619, 2.805, -0.316], [-4.858, 4.675, 0.316], [0.0, 1.87, 0.316], [-1.619, 4.675, 0.316], [-3.239, 1.87, 0.316], [-4.858, 4.675, 2.296], [0.0, 1.87, 2.296], [-1.619, 4.675, 2.296], [-3.239, 1.87, 2.296], [-3.239, 0.0, 2.929], [-4.858, 2.805, 2.929], [0.0, 0.0, 2.929], [-1.619, 2.805, 2.929], [-3.234, -0.006, 4.903], [-4.864, 2.808, 4.917], [0.001, 0.007, 4.914], [-1.613, 2.809, 4.916], [-4.856, 4.682, 5.521], [-0.002, 1.869, 5.55], [-1.617, 4.68, 5.528], [-3.238, 1.863, 5.505], [-3.238, 1.85, 7.482], [-4.844, 4.696, 7.506], [-1.614, 4.688, 7.515], [-0.006, 1.864, 7.554], [-6.468, 5.584, 8.138], [-4.83, 2.821, 8.073], [-1.656, 2.818, 8.097], [-3.23, 0.005, 8.168], [-4.816, 2.819, 10.04], [-1.698, 2.809, 10.078], [-3.204, 5.595, 10.146], [-0.006, 1.916, 10.492], [-6.448, 5.57, 10.166], [-3.267, 1.845, 10.901], [-1.665, 4.613, 10.931], [-4.767, 4.608, 10.959], [-0.049, 0.42, 12.668], [-0.042, 3.256, 12.741], [-3.737, 0.432, 13.156], [-3.722, 3.249, 13.162], [-1.688, 1.809, 14.141], [-1.709, 4.643, 14.145], [-5.445, 1.794, 14.7], [-5.451, 4.668, 14.731], [-3.452, 0.434, 15.88], [-3.457, 3.231, 15.884], [-0.761, 3.232, 16.322], [-0.764, 0.432, 16.335], [-5.207, 1.835, 17.462], [-5.207, 4.633, 17.465], [-2.514, 1.835, 17.997], [-2.521, 4.636, 17.98], [-0.493, 3.243, 19.108], [-0.494, 0.419, 19.112], [-4.264, 3.237, 19.632], [-4.258, 0.43, 19.627], [-2.25, 1.843, 20.706], [-2.263, 4.641, 20.667]]}, "structure_relaxed_in_r2scan": {"lattice_angstrom": [[0.0, 5.61, 0.0], [-6.478, 0.0, 0.0], [-1.222, -1.261, 36.806]], "species": ["Mo", "Mo", "Ir", "Ir", "Ir", "Ir", "Mo", "Mo", "Zn", "Mo", "O", "O", "O", "O", "Zn", "Zn", "Zn", "O", "O", "O", "O", "Zn", "Zn", "Zn", "Zn", "O", "O", "O", "O", "Zn", "Zn", "Zn", "Zn", "O", "O", "O", "O", "Zn", "Zn", "Zn", "Zn", "O", "O", "O", "O", "Zn", "Zn", "Zn", "Zn", "O", "O", "O", "O", "Zn", "Zn", "Zn", "Zn", "O", "O", "O", "O", "Zn", "Zn", "Zn", "Zn", "O", "O", "O", "O", "Zn", "Zn", "Zn", "Zn", "O", "O", "O", "Zn", "O", "Zn", "Zn", "Zn", "Ir", "Ir", "Ir", "Ir", "Mo", "Mo", "Mo", "Mo", "Ir", "Ir", "Ir", "Ir", "Mo", "Mo", "Mo", "Mo", "Ir", "Ir", "Ir", "Ir", "Mo", "Mo"], "cartesian_positions_angstrom": [[-4.759, 3.064, -15.61], [-4.738, 0.292, -15.511], [-2.77, 4.487, -14.357], [-2.782, 1.671, -14.376], [-0.054, 1.682, -14.017], [-0.019, 4.495, -13.992], [-4.582, 3.167, -12.962], [-4.558, 0.293, -12.748], [-1.611, 3.064, -12.537], [-1.549, 0.258, -12.498], [-4.79, 2.073, -11.29], [-3.073, 0.047, -11.169], [-0.411, 0.122, -10.922], [-1.655, 2.809, -10.619], [-6.425, 1.86, -10.143], [-3.248, 1.753, -10.08], [-1.711, 4.618, -9.931], [-6.453, 1.874, -8.21], [-3.245, 1.848, -8.173], [-4.859, 4.671, -8.122], [-1.644, 4.688, -8.05], [-6.419, 5.598, -7.533], [-4.855, 2.859, -7.532], [-1.606, 2.767, -7.508], [-3.323, 5.588, -7.467], [-3.24, 0.003, -5.499], [-4.858, 2.793, -5.544], [-0.005, 0.004, -5.541], [-1.616, 2.795, -5.548], [-4.87, 4.667, -4.91], [0.006, 1.863, -4.902], [-1.615, 4.673, -4.912], [-3.241, 1.874, -4.898], [-4.858, 4.675, -2.929], [0.0, 1.87, -2.929], [-1.619, 4.675, -2.929], [-3.239, 1.87, -2.929], [-3.239, 0.0, -2.296], [-4.858, 2.805, -2.296], [0.0, 0.0, -2.296], [-1.619, 2.805, -2.296], [-3.239, 0.0, -0.316], [-4.858, 2.805, -0.316], [0.0, 0.0, -0.316], [-1.619, 2.805, -0.316], [-4.858, 4.675, 0.316], [0.0, 1.87, 0.316], [-1.619, 4.675, 0.316], [-3.239, 1.87, 0.316], [-4.858, 4.675, 2.296], [0.0, 1.87, 2.296], [-1.619, 4.675, 2.296], [-3.239, 1.87, 2.296], [-3.239, 0.0, 2.929], [-4.858, 2.805, 2.929], [0.0, 0.0, 2.929], [-1.619, 2.805, 2.929], [-3.236, -0.006, 4.897], [-4.868, 2.807, 4.912], [-0.002, 0.006, 4.907], [-1.616, 2.809, 4.909], [-4.858, 4.685, 5.529], [-0.006, 1.868, 5.556], [-1.618, 4.681, 5.54], [-3.24, 1.864, 5.511], [-3.244, 1.854, 7.479], [-4.851, 4.702, 7.505], [-1.618, 4.69, 7.517], [-0.016, 1.863, 7.546], [-6.472, 5.586, 8.171], [-4.839, 2.823, 8.082], [-1.662, 2.82, 8.122], [-3.234, 0.01, 8.19], [-4.838, 2.812, 10.036], [-1.71, 2.801, 10.089], [-3.203, 5.598, 10.155], [-0.021, 1.908, 10.527], [-6.451, 5.562, 10.182], [-3.288, 1.845, 10.92], [-1.674, 4.604, 10.958], [-4.765, 4.591, 10.962], [-0.048, 0.408, 12.691], [-0.037, 3.262, 12.756], [-3.684, 0.41, 13.15], [-3.669, 3.251, 13.153], [-1.693, 1.812, 14.143], [-1.713, 4.632, 14.149], [-5.439, 1.806, 14.71], [-5.439, 4.659, 14.739], [-3.452, 0.436, 15.874], [-3.454, 3.228, 15.877], [-0.75, 3.231, 16.306], [-0.749, 0.421, 16.312], [-5.212, 1.83, 17.441], [-5.213, 4.629, 17.452], [-2.493, 1.829, 17.983], [-2.507, 4.629, 17.986], [-0.478, 3.231, 19.123], [-0.482, 0.422, 19.12], [-4.264, 3.234, 19.604], [-4.263, 0.425, 19.596], [-2.26, 1.84, 20.649], [-2.254, 4.637, 20.661]]}}, {"contact_face": "(100)", "contact_strains_percent": [1.7, 0.8], "area_angstrom2": 27.3, "formula": "Ir14Mo14O27Zn27", "electron_barrier_eV": 0.84, "hole_barrier_eV": 1.66, "interface_energy_J_per_m2": 2.1, "rough_electron_barrier_at_the_opposite_face_eV": -0.36, "k_mesh": [6, 6, 1], "largest_force_eV_per_angstrom": 0.08, "relaxation_settled": true, "thickest_mixed_layer_angstrom": 0.0, "contact_atoms": 28, "contact_atoms_over_3.6_angstrom_from_the_semiconductors": 20, "structure_from_the_learned_potential": {"lattice_angstrom": [[0.0, 5.61, 0.0], [-4.858, -2.805, 0.0], [-1.58, -3.183, 39.22]], "species": ["Mo", "Ir", "Mo", "Ir", "Ir", "Ir", "Mo", "Mo", "O", "O", "O", "Zn", "Zn", "Zn", "O", "O", "O", "Zn", "Zn", "Zn", "O", "O", "O", "Zn", "Zn", "Zn", "O", "O", "O", "Zn", "Zn", "Zn", "O", "O", "O", "Zn", "Zn", "Zn", "O", "O", "O", "Zn", "Zn", "Zn", "O", "O", "O", "Zn", "Zn", "Zn", "Zn", "O", "O", "O", "Zn", "Zn", "O", "O", "Zn", "Zn", "Zn", "O", "Mo", "Ir", "Ir", "Mo", "Ir", "Ir", "Mo", "Mo", "Ir", "Ir", "Mo", "Mo", "Ir", "Ir", "Mo", "Mo", "Ir", "Ir", "Mo", "Mo"], "cartesian_positions_angstrom": [[-0.809, 0.526, -15.023], [-3.173, -0.855, -15.01], [-0.798, 3.428, -14.979], [-3.191, 1.955, -14.974], [-0.055, 1.951, -12.978], [-0.002, 4.875, -12.852], [-2.315, 3.272, -12.85], [-2.568, 0.457, -12.854], [-3.11, 0.057, -10.802], [-1.74, 2.854, -10.803], [-0.003, 5.507, -10.708], [-0.001, 1.869, -10.281], [-1.61, 4.659, -10.025], [-3.247, 1.86, -10.026], [-4.856, -0.926, -8.296], [-1.622, 4.67, -8.092], [-3.234, 1.867, -8.093], [-4.858, -2.765, -7.513], [-1.586, 2.783, -7.498], [-3.272, -0.021, -7.499], [-3.247, -0.003, -5.544], [-0.0, 0.011, -5.554], [-1.612, 2.802, -5.543], [-0.001, 1.869, -4.882], [-1.618, 4.676, -4.902], [-3.241, 1.871, -4.902], [0.0, 1.87, -2.929], [-1.619, 4.675, -2.929], [-3.239, 1.87, -2.929], [-3.239, 0.0, -2.296], [0.0, 0.0, -2.296], [-1.619, 2.805, -2.296], [-3.239, 0.0, -0.316], [0.0, 0.0, -0.316], [-1.619, 2.805, -0.316], [0.0, 1.87, 0.316], [-1.619, 4.675, 0.316], [-3.239, 1.87, 0.316], [0.0, 1.87, 2.296], [-1.619, 4.675, 2.296], [-3.239, 1.87, 2.296], [-3.239, 0.0, 2.929], [0.0, 0.0, 2.929], [-1.619, 2.805, 2.929], [-3.238, -0.004, 4.907], [-0.006, -0.005, 4.907], [-1.623, 2.81, 4.914], [-0.001, 1.864, 5.518], [-1.622, 4.679, 5.547], [-3.245, 1.866, 5.522], [-4.843, 2.806, 8.149], [-4.858, -0.949, 7.499], [-3.248, 1.859, 7.507], [-1.625, -0.919, 7.539], [-1.622, 2.794, 8.079], [-3.269, -0.0, 8.142], [-1.616, 2.801, 10.046], [-3.313, -0.016, 10.138], [-1.636, 4.679, 10.669], [-0.093, 1.842, 10.898], [-3.163, 1.844, 10.863], [-4.816, 2.788, 10.151], [-4.095, 3.006, 13.262], [-1.669, 1.593, 13.141], [-1.652, 4.37, 13.233], [-3.942, 0.197, 13.232], [0.078, 4.381, 15.361], [0.063, 1.6, 15.358], [-2.359, 0.191, 15.324], [-2.389, 2.967, 15.328], [-1.622, 4.387, 17.574], [-1.621, 1.586, 17.58], [-4.017, 2.987, 17.594], [-4.006, 0.181, 17.602], [0.075, 4.387, 19.78], [0.077, 1.584, 19.779], [-2.364, 0.18, 19.784], [-2.368, 2.988, 19.787], [-1.614, 4.389, 21.999], [-1.61, 1.585, 21.988], [-4.025, 2.987, 21.97], [-4.014, 0.169, 21.964]]}, "structure_relaxed_in_r2scan": {"lattice_angstrom": [[0.0, 5.61, 0.0], [-4.858, -2.805, 0.0], [-1.591, -3.117, 39.206]], "species": ["Mo", "Ir", "Mo", "Ir", "Ir", "Ir", "Mo", "Mo", "O", "O", "O", "Zn", "Zn", "Zn", "O", "O", "O", "Zn", "Zn", "Zn", "O", "O", "O", "Zn", "Zn", "Zn", "O", "O", "O", "Zn", "Zn", "Zn", "O", "O", "O", "Zn", "Zn", "Zn", "O", "O", "O", "Zn", "Zn", "Zn", "O", "O", "O", "Zn", "Zn", "Zn", "Zn", "O", "O", "O", "Zn", "Zn", "O", "O", "Zn", "Zn", "Zn", "O", "Mo", "Ir", "Ir", "Mo", "Ir", "Ir", "Mo", "Mo", "Ir", "Ir", "Mo", "Mo", "Ir", "Ir", "Mo", "Mo", "Ir", "Ir", "Mo", "Mo"], "cartesian_positions_angstrom": [[-0.825, 0.499, -15.02], [-3.16, -0.893, -15.002], [-0.795, 3.364, -14.985], [-3.171, 1.917, -14.992], [-0.048, 1.908, -12.982], [-0.007, 4.835, -12.877], [-2.318, 3.258, -12.847], [-2.578, 0.43, -12.847], [-3.136, 0.079, -10.788], [-1.725, 2.874, -10.785], [-0.004, 5.579, -10.664], [-0.005, 1.911, -10.256], [-1.608, 4.692, -10.044], [-3.256, 1.893, -10.041], [-4.858, -0.904, -8.258], [-1.626, 4.684, -8.093], [-3.233, 1.88, -8.09], [-4.859, -2.756, -7.526], [-1.594, 2.804, -7.499], [-3.264, -0.001, -7.499], [-3.246, 0.003, -5.534], [-0.0, 0.016, -5.553], [-1.613, 2.808, -5.534], [-0.0, 1.873, -4.888], [-1.616, 4.683, -4.906], [-3.242, 1.879, -4.906], [0.0, 1.87, -2.929], [-1.619, 4.675, -2.929], [-3.239, 1.87, -2.929], [-3.239, 0.0, -2.296], [0.0, 0.0, -2.296], [-1.619, 2.805, -2.296], [-3.239, 0.0, -0.316], [0.0, 0.0, -0.316], [-1.619, 2.805, -0.316], [0.0, 1.87, 0.316], [-1.619, 4.675, 0.316], [-3.239, 1.87, 0.316], [0.0, 1.87, 2.296], [-1.619, 4.675, 2.296], [-3.239, 1.87, 2.296], [-3.239, 0.0, 2.929], [0.0, 0.0, 2.929], [-1.619, 2.805, 2.929], [-3.237, -0.011, 4.897], [-0.006, -0.012, 4.895], [-1.622, 2.804, 4.905], [0.001, 1.858, 5.523], [-1.621, 4.674, 5.556], [-3.245, 1.86, 5.526], [-4.841, 2.791, 8.174], [-4.856, -0.969, 7.489], [-3.253, 1.844, 7.494], [-1.622, -0.934, 7.534], [-1.621, 2.774, 8.092], [-3.269, -0.014, 8.156], [-1.619, 2.754, 10.043], [-3.307, -0.05, 10.133], [-1.644, 4.625, 10.676], [-0.076, 1.812, 10.885], [-3.168, 1.807, 10.873], [-4.818, 2.751, 10.158], [-4.051, 3.028, 13.307], [-1.67, 1.617, 13.159], [-1.615, 4.39, 13.254], [-3.952, 0.242, 13.288], [0.098, 4.413, 15.397], [0.078, 1.622, 15.398], [-2.331, 0.224, 15.341], [-2.369, 2.995, 15.356], [-1.634, 4.407, 17.578], [-1.641, 1.608, 17.584], [-4.025, 3.012, 17.62], [-4.016, 0.196, 17.626], [0.066, 4.404, 19.793], [0.065, 1.603, 19.79], [-2.368, 0.196, 19.783], [-2.381, 3.016, 19.798], [-1.624, 4.406, 22.011], [-1.629, 1.604, 22.006], [-4.022, 3.002, 21.967], [-4.016, 0.189, 21.973]]}}], "notes_on_the_results": {"notes": ["the search could add or remove atoms at the chemical potentials given, as if from a reservoir, and the interface energy includes what that gained; had the two crystals been their only source, with pure elements left over, the same cells would give 2.15 J/m², or less if those elements reacted in turn"]}, "run_times": ["structure search with the learned potential PET-MAD, 2 runs (82 to 103 atoms): 323 to 788 s each on 16 vCPUs (AMD EPYC).", "r²SCAN relaxation in our DFT code, 2 runs (82 to 103 atoms): 111 to 138 s each on 16 vCPUs (AMD EPYC).", "r²SCAN single point in our DFT code (103 atoms): 275 s on 16 vCPUs (AMD EPYC).", "r²SCAN single point in our DFT code (82 atoms): 104 s on 16 vCPUs (AMD EPYC)."]}